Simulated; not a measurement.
{"formula": "ThSc4Mg3", "space_group": "P4/mmm", "property": "Bader charges", "method": {"name": "r²SCAN, with Bader's analysis of the density", "program": "our DFT code", "known_error": "In our tests on over 100 crystals, our DFT code's and VASP's mean charges of an element differed by 0.01 e in the median, and by about 0.3 e at most, in perchlorates, where our DFT code's match a calculation with all the electrons."}, "notes": ["Sites are numbered by element in the order of the structure's list, and are given only where an element's atoms differ by 0.05 e or more.", "A Bader charge is not an oxidation state: in a salt it's usually smaller, and in an alloy it also counts how the atoms share the space.", "Our own script averages the atoms' charges, and gives any maximum of the density on a bond between two like atoms of a non-metal or metalloid to those atoms.", "Electrons between the atoms, as in an electride, count as an atom's unless the density has a maximum there.", "The values leave out spin–orbit coupling."], "caution": "The crystal's structure or ground state is in some doubt; see the notes after the results.", "structure": {"cell": {"a": 3.55, "c": 15.569}, "sites": [["Th", "1a", 0, 0, 0], ["Sc", "2h", 0.5, 0.5, 0.1434], ["Sc", "2h", 0.5, 0.5, 0.3832], ["Mg", "1b", 0, 0, 0.5], ["Mg", "2g", 0, 0, 0.2631]], "relaxed_in": "r²SCAN", "starting_structure": "a calculated one from the Alexandria database"}, "values": {"mean_charges_e": {"Th": -1.15, "Sc": 0.91, "Mg": -0.82}, "charges_of_unlike_sites_e": {"Mg1": -0.96, "Mg2": -0.76}, "mean_basin_volumes_Å3": {"Th": 42.0, "Sc": 17.9, "Mg": 27.5}}, "ground_state": {"method": "r²SCAN", "program": "our DFT code", "energy_above_hull_meV_per_atom": 2, "magnetic_order": "ferromagnetic", "kind_of_order_is_decided_in_this_method": false}, "notes_on_the_results": {"notes": ["The remaining notes are on the crystal's structure and ground state.", "The magnetic order is undecided, since the lowest states are too close to rank with confidence. DFT often gives a metal weak moments that the real one lacks, so this one's may not be real."]}, "run_times": {"this_property": ["Our DFT code, r²SCAN single point with Bader charges (8 atoms, 484 k-points, spin-polarised): 40 s on 4 vCPUs (AMD EPYC)."]}}